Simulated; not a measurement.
{"formula": "ScCoGe", "space_group": "Pnma", "property": "plasma frequency and Fermi velocity", "method": {"name": "r²SCAN", "program": "The DFT code and BoltzTraP2 26.3.1", "known_error": "In our tests on 28 metals, its plasma frequencies missed the measured ones by 13% in the median and were mostly too high, most of all in the magnets Fe and FeSn, at 1.7 and 2.6 times the measured."}, "notes": ["BoltzTraP2 interpolated the bands from 410 irreducible k-points. The sums over the Fermi surface are at 300 K, without spin–orbit coupling, averaged over magnetic domains. The plasma frequency is Drude's, unscreened. All electrons are taken to have one mean free path λ, which isn't calculated. Correlations that make electrons heavier are left out.", "These are the figures of the magnetic order that is given, and can change much with that order.", "The remaining notes are on the crystal's structure and ground state.", "r²SCAN can give a metal moments that are too large, or that the real one lacks, and can choose the wrong order."], "caution": "Some of these results are doubtful; see the notes after them.", "values": {"plasma_frequency_eV": 1.49, "rms_fermi_velocity_1e5_m_per_s": 2.1, "resistivity_times_mean_free_path_1e-16_ohm_m2": 51.9, "lowest_plasma_frequency_eV": 1.42, "highest_plasma_frequency_eV": 1.56, "resistivity_times_mean_free_path_along_best_axis_1e-16_ohm_m2": 46.5, "resistivity_times_mean_free_path_along_worst_axis_1e-16_ohm_m2": 58.6}, "structure": {"cell": {"a": 6.534, "b": 4.069, "c": 6.952}, "sites": [["Sc", "4c", 0.0096, 0.25, 0.2036], ["Co", "4c", 0.3468, 0.25, 0.9401], ["Ge", "4c", 0.2134, 0.25, 0.608]], "relaxed_in": "r²SCAN", "starting_structure": "a calculated one from the Materials Project"}, "ground_state": {"method": "r²SCAN", "program": "dft", "energy_above_hull_meV_per_atom": 0, "magnetic_order": "antiferromagnetic"}, "notes_on_the_results": {"notes": ["The plasma frequency is 1.56 eV along b, 1.49 along c and 1.42 along a, with a root mean square of 1.49.", "The resistivity times λ is 46.5 × 10⁻¹⁶ Ω m² along b, 52.0 along a and 58.6 along c, with a harmonic mean of 51.9.", "In this method it has few carriers, whose number rests on a slight overlap of the bands, so these figures are only rough.", "The remaining notes are on the crystal's structure and ground state.", "Learned potentials relaxed some other structures of this formula and put them higher, and DFT didn't calculate them, so one may still be lower.", "In its magnetic order, a distortion strains the crystal by up to 0.4% and shifts atoms by up to 0.01 Å, which is averaged out in the structure that is given."]}, "run_times": {"this_property": ["r²SCAN single point with band energies, 6 runs (24 atoms, 240 k-points, spin-polarised): from 63 s (bands at 63 k-points) to 2.5 min (bands at 320 k-points) on 16 vCPUs (AMD EPYC), summing to 11 min.", "BoltzTraP2, band interpolation and Boltzmann transport, 3 runs (24 atoms, 18 bands): from 3 s (63 irreducible k-points) to 5 s (410 irreducible k-points) on 4 vCPUs (AMD EPYC), summing to 12 s.", "Together these used 3.1 vCPU-hours."]}}